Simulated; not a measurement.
{"formula": "CrBr3", "space_group": "R-3", "property": "the electronic and static permittivities, Born charges and optical vibrations at Γ", "method": {"name": "the dielectric response, starting from the crystal as relaxed in r²SCAN+U+rVV10 (U = 1 eV on Cr)", "program": "our DFT code", "run_in": "r²SCAN+U+rVV10, with HSE06's ε∞", "as_run": ["Our DFT code calculated the vibrations at Γ and the Born charges in r²SCAN+U+rVV10, from the forces and the Berry phases with atoms moved, for the relaxed crystal, in its magnetic order. Perturbation theory here doesn't take that functional with spin, so the electronic permittivity is HSE06's, on the same structure. In our tests HSE06's electronic permittivity was 5% below the measured one in MnO, and 7 to 25% below PBEsol+U's in four oxides."], "by_quantity": ["birefringence: HSE06, on the structure from r²SCAN+U+rVV10, of the electrons alone, at long wavelengths; in size", "electronic permittivity: HSE06, on the structure from r²SCAN+U+rVV10", "refractive index: HSE06, on the structure from r²SCAN+U+rVV10, of the electrons alone, at long wavelengths"], "in_general": "Perturbation theory gives the electronic permittivity and, except in most magnets, the Born charges. Where it can't take the ground state's functional, another stands in. Harmonic vibrations give the ions' part. Against measurements, r²SCAN's electronic permittivity was typically 5% off (HSE06's 2%), at worst 31% high or 66% low, and the top frequency 3%. Across 120 crystals, r²SCAN's static permittivity was typically 4% off below 20, and 21% above. Our DFT code gives the electrons' response and force constants. A repeat uses VASP. Our own scripts take slopes where runs give only forces or Berry phases, impose symmetry and sum rules, find the modes, and apply Gonze and Lee's formulas.", "caveats": ["It is sometimes given in P3, a subgroup of this structure's R-3."]}, "structure": {"cell": {"a": 6.34, "c": 18.343}, "sites": [["Cr", "6c", 0, 0, 0.1664], ["Br", "18f", -0.0184, 0.3159, 0.0883]], "relaxed_in": "r²SCAN+U+rVV10 (U = 1 eV on Cr)", "starting_structure": "a measured one from the Crystallography Open Database"}, "values": {"electronic_permittivity": "4.47 (in HSE06, on the structure from r²SCAN+U+rVV10)", "static_permittivity": 5.6, "refractive_index": "2.115 (in HSE06, on the structure from r²SCAN+U+rVV10)", "birefringence": "0.266 (in HSE06, on the structure from r²SCAN+U+rVV10)", "lowest_optical_vibration_at_Γ_in_cm⁻¹": "74 (in r²SCAN+U+rVV10)", "highest_vibration_at_Γ_without_the_longitudinal_shift_in_cm⁻¹": "306 (in r²SCAN+U+rVV10)", "highest_vibration_at_Γ_with_the_longitudinal_shift_in_cm⁻¹": 315}, "notes_on_the_results": {"notes": ["Our DFT code calculated the vibrations at Γ and the Born charges in r²SCAN+U+rVV10, from the forces and the Berry phases with atoms moved, for the relaxed crystal, in its magnetic order. Perturbation theory here doesn't take that functional with spin, so the electronic permittivity is HSE06's, on the same structure. In our tests HSE06's electronic permittivity was 5% below the measured one in MnO, and 7 to 25% below PBEsol+U's in four oxides.", "Electronic permittivity ε∞, with the ions held: 4.84 in the plane of a and b and 3.74 along c, with a mean of 4.47. Well below the gap and above the vibrations, the mean gives a refractive index of 2.115, and the birefringence is 0.266, with the lower index for a field along c.", "Born charges in e, as means over directions: Cr +2.36 (principal values +1.33, +2.87 and +2.87), Br −0.79 (principal values −1.52, −0.75 and −0.09).", "Static permittivity, with the ions free and the cell held: 6.37 in the plane of a and b and 3.98 along c, with a mean of 5.57. Of the 1.10 that the ions add to the mean, 0.94 comes from the vibration at 256 cm⁻¹ (kinetic energy 78% Cr and 22% Br). The polar vibrations' mean frequency, weighted by what each adds and taken over inverse squares, is 245 cm⁻¹. That leaves out those under 157 cm⁻¹, which together add only 0.01.", "Optical vibrations at Γ, without the longitudinal shift, in cm⁻¹: 74 (×2), 85*, 106, 113* (×2), 120, 142 (×2), 149 (×2), 157* (×2), 180*, 180, 239, 256* (×2), 277 (×2), 306*. Those marked * are infrared-active. The lowest one's kinetic energy is 100% Br, and the highest one's 79% Cr and 21% Br. With the field that a long polar wave brings, the highest frequency in any direction is 315 cm⁻¹.", "For comparison, the crystal was relaxed again and calculated wholly in PBEsol, with a U of 2.8 eV on Cr, without dispersion forces. Its volume there is 3.8% larger. That gives a mean electronic permittivity of 5.03 and a static one of 5.86, with the lowest vibration at 65 cm⁻¹."]}, "run_times": {"this_calculation": ["Our DFT code, r²SCAN+U+rVV10 finite-difference Γ-point phonons with their ground state (8 atoms, 81 k-points, spin-polarised): 2.0 min on 16 vCPUs (AMD EPYC).", "Our DFT code, r²SCAN+U+rVV10 single point with Berry-phase polarisation (8 atoms, 5×5×5 k-mesh, spin-polarised): 37 s on 4 vCPUs (AMD EPYC).", "Our DFT code, r²SCAN+U+rVV10 single point with Berry-phase polarisation, 8 runs (8 atoms, 5×5×5 k-mesh, spin-polarised): 21 to 53 s each on 16 vCPUs, summing to 4.0 min.", "Our DFT code, HSE06 single point (8 atoms, 25 k-points, spin-polarised): 9 s on 16 vCPUs (AMD EPYC).", "Our DFT code, HSE06 DFPT permittivity and Born charges with their ground state (8 atoms, 25 k-points, 72-point k-mesh for the field's response in a reduced basis, 600-point k-mesh for the sum of the electric susceptibility, 2×2×2 k-mesh for the exact exchange in that response, spin-polarised): 42 min on 32 vCPUs (AMD EPYC).", "Our DFT code, PBEsol+U single point (8 atoms, 50 k-points, spin-polarised): 6 s on 4 vCPUs (AMD EPYC).", "Our DFT code, PBEsol+U relaxation (8 atoms, 50 k-points, spin-polarised, 7 steps): 10 s on 4 vCPUs (AMD EPYC).", "Our DFT code, PBEsol+U relaxation (8 atoms, 196 k-points, spin-polarised, 2 steps): 5 s on 16 vCPUs (AMD EPYC).", "Our DFT code, PBEsol+U single point with band energies (8 atoms, 196 k-points, bands at 66 k-points, spin-polarised): 22 s on 16 vCPUs (Intel Xeon).", "Our DFT code, PBEsol+U single point with band energies, 2 runs (8 atoms, 196 k-points, spin-polarised): 14 s (bands at 45 k-points) and 17 s (bands at 43 k-points) on 4 vCPUs (AMD EPYC).", "Our DFT code, PBEsol+U DFPT Γ-point phonons, permittivity and Born charges with their ground state (8 atoms, 81 k-points, 200-point k-mesh for the field's response in a reduced basis, 600-point k-mesh for the sum of the electric susceptibility, spin-polarised): 5.2 min on 16 vCPUs (AMD EPYC).", "Together these used 26 vCPU-hours."]}}